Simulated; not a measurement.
{"formula": "NiPt2Si2", "space_group": "P-1", "property": "relaxed structure and formation energy", "method": {"name": "r²SCAN", "program": "our DFT code", "known_error": "On alloys and other crystals with few anions or none in our tests, it missed measured formation enthalpies by 0.05 eV per atom and volumes by 1.5% on average. Its competing phases and elements may have used any of our builds. Put on one zero, their energies agreed within 0.13 meV per atom in nine of ten, but about one magnetic run in fifty ended in another state."}, "notes": ["A learned potential took the relaxation's first steps, and DFT finished it. No distortion of lower symmetry was looked for, except any that an order of spins or orbitals brings, so the crystal may be unstable against one.", "The values with spin–orbit coupling rest on a further run, with no atom moved. All the others leave it out. In our tests on six compounds, our DFT code and VASP differed by 0.01 eV per atom on average in the coupling's effect on the formation energy.", "The hull is built from a list of measured and predicted phases of these elements, in the same method. Most of those were relaxed by a learned potential and then loosely by DFT, which in a few left the potential's cell as it was.", "In our tests the cohesive energies of 22 transition metals missed by 0.4 eV per atom on average, and a compound carries its elements' errors in proportion.", "The states at the Fermi level are averaged over about 0.1 eV.", "The formation energy is relative to ferromagnetic fcc Ni, fcc Pt and diamond Si.", "Our list of phases has no other structure of this formula, so none was compared."], "values": {"formation_energy_eV_per_atom": -0.567, "energy_above_hull_meV_per_atom": 103, "cohesive_energy_eV_per_atom": 5.64, "band_gap_eV": 0.0, "states_at_fermi_level_per_eV_per_atom": 0.46, "unenhanced_sommerfeld_coefficient_mJ_per_K2_per_mol_of_atoms": 1.08, "density_g_per_cm3": 11.87, "volume_Å3_per_atom": 14.13, "magnetic_order": "none", "formation_energy_with_spin_orbit_eV_per_atom": -0.548, "band_gap_with_spin_orbit_eV": 0.0, "states_at_fermi_level_with_spin_orbit_per_eV_per_atom": 0.45, "dimensions_of_bonding": 3, "is_polar": false, "nearest_neighbours_Å": {"Ni–Si": 2.36, "Pt–Si": 2.43}, "neighbours": {"Ni": "4 Si (2 at 2.36 and 2 at 2.39 Å) and 6 Pt (2 at 2.69, 2 at 2.74 and 2 at 2.80 Å)", "Pt": "5 Si (2 at 2.43, 2 at 2.45 and 1 at 2.62 Å), 3 Ni (1 at 2.69, 1 at 2.74 and 1 at 2.80 Å) and 2 Pt at 2.90 and 3.03 Å", "Si": "2 Ni at 2.36 and 2.39 Å, 5 Pt (2 at 2.43, 2 at 2.45 and 1 at 2.62 Å) and 1 Si at 2.71 Å"}, "shortest_distances_of_other_pairs_Å": {"Ni–Ni": 3.68}, "lowest_mixture_of_other_formulas": [{"formula": "NiPtSi", "space_group": "P4/nmm", "share_of_atoms": 0.6, "formation_energy_eV_per_atom": -0.656, "structure_is_from": "OQMD"}, {"formula": "PtSi", "space_group": "Pnma", "share_of_atoms": 0.4, "formation_energy_eV_per_atom": -0.69, "structure_is_from": "the Materials Project"}], "energy_above_that_mixture_meV_per_atom": 103}, "structure": {"cell": {"a": 3.685, "b": 4.41, "c": 4.77, "alpha": 86.66, "beta": 87.38, "gamma": 66}, "sites": [["Ni", "1a", 0, 0, 0], ["Pt", "2i", 0.2955, 0.4091, 0.7346], ["Si", "2i", 0.3955, 0.1941, 0.2619]], "relaxed_in": "r²SCAN", "before_relaxation": {"source": "a calculated one from the Alexandria database", "space_group": "P-1", "cell": {"a": 3.711, "b": 4.446, "c": 4.817, "alpha": 86.83, "beta": 87.94, "gamma": 66.1}, "sites": [["Ni", "1a", 0, 0, 0], ["Pt", "2i", 0.2934, 0.4095, 0.7335], ["Si", "2i", 0.3973, 0.1948, 0.2614]]}}, "notes_on_the_results": {"notes": ["No lower state came from starting with parallel or opposed spins."]}, "run_times": {"relaxation_and_ground_state": ["The learned potential PET-OMat, first guess at the structure, which DFT may not use (5 atoms): 12 s on 4 vCPUs (Intel Xeon).", "Our DFT code, r²SCAN single point, 4 runs (5 atoms): from 19 s (120 k-points, spin-polarised) to 24 s (480 k-points, light settings) on 4 vCPUs (Intel Xeon), summing to 91 s.", "Our DFT code, r²SCAN single point, 8 runs (spin-polarised, light settings): from 4 s (5 atoms, 480 k-points) to 23 s (10 atoms, 240 k-points) on 16 vCPUs, summing to 1.8 min.", "Our DFT code, r²SCAN relaxation, 3 runs (5 atoms): from 14 s (1,232 k-points, 9 steps) to 29 s (576 k-points, 11 steps) on 16 vCPUs, summing to 60 s.", "Our DFT code, r²SCAN single point with band energies (5 atoms, 640 k-points, bands at 1,534 k-points): 17 s on 16 vCPUs (Intel Xeon).", "Our DFT code, r²SCAN single point with density of states (5 atoms, 288 k-points, 2,304-point k-mesh for the density of states): 14 s on 16 vCPUs (Intel Xeon).", "Our DFT code, r²SCAN+SOC single point with density of states (5 atoms, 288 k-points, 2,304-point k-mesh for the density of states): 52 s on 16 vCPUs (Intel Xeon).", "Together these used 73 vCPU-minutes."]}}